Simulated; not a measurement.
{"material": "ZrO2 with Sc on 3.12% of the cation sites and Ta on 3.12% of the cation sites, stress-free", "wanted": "its permittivity, stiffness and piezoelectric constants", "series": ["Fluorite oxides with 1 Sc on cation sites and 1 Ta on cation sites, in a cell of 32 formula units, stress-free: the host changes", "ZrO2 with 1 X on cation sites and 1 Ta on cation sites, in a cell of 32 formula units, stress-free: the element X changes", "ZrO2 with 1 Sc on cation sites and 1 X on cation sites, in a cell of 32 formula units, stress-free: the element X changes", "ZrO2 with n Sc on cation sites and n Ta on cation sites, in a cell of 32 formula units, stress-free: the number n changes"], "method": "Plane-wave PAW DFT in our DFT code, at 0 K, in a neutral periodic cell of 32 formula units, Zr30ScTaO64, with a smooth cutoff centred at 570 eV (510 in HSE06). Structures were searched with the learned potential PET-MAD, and relaxed on the forces of r²SCAN+rVV10. The cations are in one fixed quasi-random arrangement. The search for the tetragonal phase leans against forms in which Hf and Zr lose their eighth bond, so such a form can lie lower. The cell's edges are relaxed and its angles held, but for the monoclinic one. Values in r²SCAN, PBEsol, LDA and HSE06 are each relaxed again in that functional, on its own lattice. Gaps are between the last filled and the first empty level on four k-points that include Γ, after a search for lower electronic states. Optical permittivities and Born charges are by perturbation theory, on k-points that our DFT code refines. The ions' harmonic response, the stiffness and the Berry phases are by finite differences on the k-point (¼, ¼, ¼), and in HSE06 on those four points.", "definitions": "Permittivities are relative and at fixed strain, stiffnesses are at fixed field, and piezoelectric constants are the proper ones. All are those of one domain, with no part from moving walls, hopping defects or a change of phase. Axes 1, 2 and 3 are x, y and z, which lie along or near each cell's a, b and c. In the polar phase a is the long axis, and c points along the polarisation as counted from the fluorite structure. The tetragonal phase has a cell like the fluorite's, and its fourfold axis is that of its largest shift, which is usually a. d33f is along c, with the plane across it clamped. A mean is a third of the trace. The effective polar frequency is that at which one vibration with all the Born charges' strength would give the ions' part of the permittivity. The shifts are means along axis 3, for a field or a strain along it, and linearity is tested only there. Coordinations are Hoppe's effective ones.", "known_errors": ["Mean errors of r²SCAN+rVV10 against measurements at room temperature, with marks that were set beforehand: monoclinic and polar fluorites' static permittivity, 17% on 4 values (mark 25%); bulk yttria-stabilised zirconia's static permittivity, 21% on 4 values (mark 20%) and 44% on 1 change with doping, which misses; doped tetragonal and cubic films' static permittivity, 41% on 6 values (mark 25%), which misses; yttria-stabilised zirconia's optical permittivity, 9% on 1 value (mark 10%).", "For HfO2 and its alloys alone, the sizes were off by these amounts: static permittivity −31 to +145% (8 values).", "For ZrO2 and its alloys alone, the sizes were off by these amounts: static permittivity −11 to +27% (6 values); optical permittivity +9% (1 value).", "Laboratories differ by up to about half on these permittivities. Stiffnesses, piezoelectric constants, strained films and uncompensated vacancies weren't checked against measurements.", "Against denser k-meshes, in one or two doped cells, the semilocal permittivities, stiffnesses and e33 moved by 0.2% at most, and the shears' e by under 2%, but the one k-point splits tetragonal HfO2's two equal principal values by up to 6%.", "In 16 polar cells VASP, along our DFT code's patterns of shifts, differed on average by 2.9% in the ions' part of ε33, 3.7% in e33 and 0.6% in C33.", "In 3 doped hafnias, the standard deviation between two or three quasi-random arrangements was 0 to 2% in the monoclinic phase's mean static permittivity, 1 to 5% in the polar one's, 18 to 39% in the tetragonal one's and 7 to 43% in e33.", "In 5 doped zirconias, the standard deviation between two or three quasi-random arrangements was 0 to 1% in the monoclinic phase's mean static permittivity, 1 to 10% in the polar one's, 2 to 7% in the tetragonal one's and 3 to 32% in e33."], "doubts": ["Some of these results are doubtful; see the notes after them."], "phases": {"polar orthorhombic (Pca2₁)": {"mean_static_permittivity": {"r²SCAN+rVV10": 25.1, "r²SCAN": 26.0, "PBEsol": 26.5, "LDA": 24.7, "HSE06": 24.9}, "static_permittivity_11_22_33": {"r²SCAN+rVV10": [21.5, 27.1, 26.8], "r²SCAN": [22.0, 28.2, 27.8], "PBEsol": [22.8, 29.1, 27.6], "LDA": [21.4, 26.9, 25.6], "HSE06": [21.1, 27.0, 26.7]}, "mean_optical_permittivity": {"r²SCAN+rVV10": 5.07, "r²SCAN": 5.05, "PBEsol": 5.54, "LDA": 5.52, "HSE06": 4.69}, "e33_C_per_m2": {"r²SCAN+rVV10": -1.65, "r²SCAN": -1.49, "PBEsol": -1.54, "LDA": -1.75, "HSE06": -1.42}, "e31_C_per_m2": {"r²SCAN+rVV10": -1.76, "r²SCAN": -2.07, "PBEsol": -1.65, "LDA": -1.26, "HSE06": -2.14}, "e32_C_per_m2": {"r²SCAN+rVV10": -1.9, "r²SCAN": -1.91, "PBEsol": -1.8, "LDA": -1.71, "HSE06": -1.81}, "e15_C_per_m2": {"r²SCAN+rVV10": -0.27, "r²SCAN": -0.33, "PBEsol": -0.28, "LDA": -0.2, "HSE06": -0.35}, "e24_C_per_m2": {"r²SCAN+rVV10": 0.73, "r²SCAN": 0.73, "PBEsol": 0.78, "LDA": 0.77, "HSE06": 0.64}, "d33_pm_per_V": {"r²SCAN+rVV10": -2.6, "r²SCAN": -1.8, "PBEsol": -2.4, "LDA": -3.4, "HSE06": -1.6}, "d31_pm_per_V": {"r²SCAN+rVV10": -2.8, "r²SCAN": -4.3, "PBEsol": -2.6, "LDA": -0.9, "HSE06": -4.8}, "d32_pm_per_V": {"r²SCAN+rVV10": -3.0, "r²SCAN": -2.9, "PBEsol": -3.0, "LDA": -2.8, "HSE06": -2.4}, "d15_pm_per_V": {"r²SCAN+rVV10": -3.0, "r²SCAN": -4.0, "PBEsol": -3.3, "LDA": -2.1, "HSE06": -4.3}, "d24_pm_per_V": {"r²SCAN+rVV10": 8.3, "r²SCAN": 8.5, "PBEsol": 9.5, "LDA": 8.9, "HSE06": 7.2}, "d33f_pm_per_V": {"r²SCAN+rVV10": -4.41, "r²SCAN": -3.93, "PBEsol": -4.25, "LDA": -4.7, "HSE06": -3.6}, "C11_C22_C33_GPa": {"r²SCAN+rVV10": [374, 387, 375], "r²SCAN": [349, 386, 379], "PBEsol": [363, 374, 363], "LDA": [402, 393, 373], "HSE06": [346, 402, 395]}, "C23_C13_C12_GPa": {"r²SCAN+rVV10": [125, 109, 145], "r²SCAN": [125, 100, 133], "PBEsol": [125, 110, 144], "LDA": [132, 127, 165], "HSE06": [129, 97, 131]}, "C44_C55_C66_GPa": {"r²SCAN+rVV10": [88, 89, 126], "r²SCAN": [86, 83, 121], "PBEsol": [81, 84, 120], "LDA": [87, 93, 131], "HSE06": [89, 82, 121]}, "Hill_bulk_and_shear_moduli_GPa": {"r²SCAN+rVV10": [210, 109], "r²SCAN": [203, 106], "PBEsol": [206, 103], "LDA": [224, 110], "HSE06": [206, 109]}, "gap_eV": {"r²SCAN+rVV10": 4.13, "r²SCAN": 4.15, "PBEsol": 3.63, "LDA": 3.63, "HSE06": 5.3}, "lattice_constants_A": {"r²SCAN+rVV10": [5.264, 5.053, 5.076], "r²SCAN": [5.28, 5.064, 5.091], "PBEsol": [5.251, 5.043, 5.065], "LDA": [5.207, 5.008, 5.024], "HSE06": [5.263, 5.05, 5.077]}, "what_explains_them_in_r²SCAN+rVV10": {"volume_per_cation_site_A3": 33.76, "density_g_per_cm3": 6.128, "by_element": {"Sc": {"coordination": 6.7, "bond_A": 2.164, "bader_charge_e": 2.14, "mean_born_charge_e": 4.09, "shift_against_O_pm_per_MV_per_cm": 0.91, "shift_against_O_pm_per_percent_of_strain": -1.18}, "Zr": {"coordination": 6.7, "bond_A": 2.145, "bader_charge_e": 2.69, "mean_born_charge_e": 5.38, "shift_against_O_pm_per_MV_per_cm": 0.88, "shift_against_O_pm_per_percent_of_strain": -1.19}, "Ta": {"coordination": 6.6, "bond_A": 2.045, "bader_charge_e": 3.04, "mean_born_charge_e": 6.32, "shift_against_O_pm_per_MV_per_cm": 0.78, "shift_against_O_pm_per_percent_of_strain": -1.07}, "O": {"coordination": 3.4, "bond_A": 2.14, "bader_charge_e": -1.34, "mean_born_charge_e": -2.68}}, "largest_shear_stress_that_the_held_shape_leaves_GPa": 0.2, "anions'_mean_polar_shift_A": 0.288, "effective_polar_frequency_per_cm": 307, "ions'_part_of_the_permittivity_33": {"linear": 21.8, "between fields of ±1 MV/cm": 21.8}, "with_the_ions_clamped": {"e33_C_per_m2": 0.66, "C33_GPa": 425}, "ions'_part_of_e33_C_per_m2": {"linear": -2.31, "between strains of ±0.5%": -2.31}}}, "tetragonal (P4₂/nmc)": {"mean_static_permittivity": {"r²SCAN+rVV10": 61.8, "r²SCAN": 98.1, "PBEsol": 64.3, "LDA": 44.2, "HSE06": 74.1}, "static_permittivity's_principal_values": {"r²SCAN+rVV10": [18.8, 79.1, 87.4], "r²SCAN": [19.0, 99.4, 175.8], "PBEsol": [20.0, 84.2, 88.6], "LDA": [20.7, 55.6, 56.2], "HSE06": [19.1, 84.2, 119.2]}, "mean_optical_permittivity": {"r²SCAN+rVV10": 5.11, "r²SCAN": 5.08, "PBEsol": 5.59, "LDA": 5.6, "HSE06": 4.74}, "Hill_bulk_and_shear_moduli_GPa": {"r²SCAN+rVV10": [193, 67]}, "gap_eV": {"r²SCAN+rVV10": 4.43, "r²SCAN": 4.44, "PBEsol": 3.94, "LDA": 3.89, "HSE06": 5.61}, "lattice_constants_A": {"r²SCAN+rVV10": [5.2, 5.077, 5.076], "r²SCAN": [5.225, 5.088, 5.087], "PBEsol": [5.177, 5.064, 5.063], "LDA": [5.108, 5.027, 5.026], "HSE06": [5.202, 5.071, 5.07]}, "share_of_Hf_and_Zr_with_eight_bonds_of_those_that_vacancies_allow": {"r²SCAN+rVV10": 1.0, "r²SCAN": 1.0, "PBEsol": 1.0, "LDA": 1.0, "HSE06": 1.0}, "what_explains_them_in_r²SCAN+rVV10": {"volume_per_cation_site_A3": 33.5, "density_g_per_cm3": 6.176, "by_element": {"Sc": {"coordination": 6.5, "bond_A": 2.169, "bader_charge_e": 2.14, "mean_born_charge_e": 4.09, "shift_against_O_pm_per_MV_per_cm": 3.75}, "Zr": {"coordination": 6.7, "bond_A": 2.154, "bader_charge_e": 2.7, "mean_born_charge_e": 5.45, "shift_against_O_pm_per_MV_per_cm": 2.91}, "Ta": {"coordination": 4.5, "bond_A": 1.948, "bader_charge_e": 3.0, "mean_born_charge_e": 6.22, "shift_against_O_pm_per_MV_per_cm": 6.23}, "O": {"coordination": 3.3, "bond_A": 2.147, "bader_charge_e": -1.34, "mean_born_charge_e": -2.72}}, "anions'_mean_tetragonal_shift_along_a_b_c_A": [0.27, 0.02, 0.02], "effective_polar_frequency_per_cm": 184, "ions'_part_of_the_permittivity_33": {"linear": 78.2, "between fields of ±1 MV/cm": 75.6}}}, "monoclinic (P2₁/c)": {"mean_static_permittivity": {"r²SCAN+rVV10": 19.9, "r²SCAN": 20.2, "PBEsol": 20.8, "LDA": 19.6, "HSE06": 19.4}, "static_permittivity's_principal_values": {"r²SCAN+rVV10": [16.2, 20.9, 22.7], "r²SCAN": [16.6, 21.2, 22.9], "PBEsol": [16.9, 21.7, 23.7], "LDA": [16.0, 20.5, 22.5], "HSE06": [16.3, 20.1, 21.8]}, "mean_optical_permittivity": {"r²SCAN+rVV10": 4.91, "r²SCAN": 4.87, "PBEsol": 5.32, "LDA": 5.32, "HSE06": 4.52}, "Hill_bulk_and_shear_moduli_GPa": {"r²SCAN+rVV10": [170, 93]}, "gap_eV": {"r²SCAN+rVV10": 4.03, "r²SCAN": 4.02, "PBEsol": 3.49, "LDA": 3.5, "HSE06": 5.15}, "lattice_constants_A": {"r²SCAN+rVV10": [5.288, 5.123, 5.221], "r²SCAN": [5.324, 5.146, 5.217], "PBEsol": [5.289, 5.121, 5.203], "LDA": [5.233, 5.077, 5.174], "HSE06": [5.318, 5.143, 5.189]}, "what_explains_them_in_r²SCAN+rVV10": {"angles_deg": [90.0, 90.0, 99.2], "volume_per_cation_site_A3": 34.9, "density_g_per_cm3": 5.928, "by_element": {"Sc": {"coordination": 6.6, "bond_A": 2.156, "bader_charge_e": 2.13, "mean_born_charge_e": 4.03, "shift_against_O_pm_per_MV_per_cm": 0.61}, "Zr": {"coordination": 6.7, "bond_A": 2.141, "bader_charge_e": 2.68, "mean_born_charge_e": 5.31, "shift_against_O_pm_per_MV_per_cm": 0.56}, "Ta": {"coordination": 6.6, "bond_A": 2.044, "bader_charge_e": 3.03, "mean_born_charge_e": 6.28, "shift_against_O_pm_per_MV_per_cm": 0.59}, "O": {"coordination": 3.4, "bond_A": 2.138, "bader_charge_e": -1.34, "mean_born_charge_e": -2.65}}, "largest_shear_stress_that_the_held_shape_leaves_GPa": 0.2, "effective_polar_frequency_per_cm": 348, "ions'_part_of_the_permittivity_33": {"linear": 15.9, "between fields of ±1 MV/cm": 15.9}}}}, "changes": {"from": "ZrO2, stress-free", "the polar phase's mean static permittivity": {"r²SCAN+rVV10": 0.1, "r²SCAN": 0.2, "PBEsol": 0.1, "LDA": 0.2, "HSE06": 0.1, "methods_agree_on_the_sign": "too close to tell"}, "the polar phase's e33, in C/m²": {"r²SCAN+rVV10": 0.01, "r²SCAN": -0.01, "PBEsol": 0.02, "LDA": 0.03, "HSE06": -0.01, "methods_agree_on_the_sign": "too close to tell"}, "the polar phase's d33 with its plane clamped, in pm/V": {"r²SCAN+rVV10": 0.02, "r²SCAN": -0.03, "PBEsol": 0.04, "LDA": 0.06, "HSE06": -0.04, "methods_agree_on_the_sign": "too close to tell"}, "the tetragonal phase's mean static permittivity": {"r²SCAN+rVV10": 13.1, "r²SCAN": 41.3, "PBEsol": 12.8, "LDA": 4.0, "HSE06": 21.8, "methods_agree_on_the_sign": "yes"}, "the monoclinic phase's mean static permittivity": {"r²SCAN+rVV10": 0.1, "r²SCAN": 0.1, "PBEsol": 0.2, "LDA": 0.1, "HSE06": 0.2, "methods_agree_on_the_sign": "too close to tell"}}, "r²SCAN+rVV10_structure_of_the_polar_phase": {"cell_A": [[10.529, 0.0, 0.0], [0.0, 10.106, 0.0], [0.0, 0.0, 10.153]], "fractional_positions": {"Sc": "0.9840 0.9917 0.9989", "Zr": "0.9838 0.9913 0.5008; 0.0160 0.7609 0.7520; 0.0141 0.7610 0.2492; 0.9850 0.4916 0.9995; 0.9857 0.4916 0.4995; 0.0158 0.2556 0.7491; 0.0161 0.2559 0.2469; 0.7674 0.9906 0.7523; 0.7669 0.9922 0.2491; 0.7376 0.7606 0.0033; 0.7342 0.7592 0.5005; 0.7655 0.4917 0.2495; 0.7347 0.2557 0.0015; 0.7355 0.2583 0.4993; 0.4853 0.9905 0.9995; 0.4844 0.9929 0.5001; 0.5137 0.7584 0.7482; 0.5153 0.7593 0.2502; 0.4843 0.4920 0.0005; 0.4840 0.4932 0.4991; 0.5159 0.2586 0.7513; 0.5147 0.2589 0.2505; 0.2646 0.9905 0.7516; 0.2644 0.9907 0.2489; 0.2331 0.7603 0.0005; 0.2333 0.7585 0.4994; 0.2654 0.4904 0.7504; 0.2645 0.4918 0.2493; 0.2325 0.2564 0.0008; 0.2350 0.2585 0.4994", "Ta": "0.7670 0.4909 0.7505", "O": "0.8665 0.8517 0.8735; 0.8832 0.8554 0.6247; 0.8658 0.8568 0.3758; 0.8808 0.8535 0.1258; 0.9291 0.5850 0.8125; 0.8118 0.5874 0.5781; 0.9317 0.5919 0.3223; 0.8165 0.5893 0.0684; 0.8594 0.3610 0.8703; 0.8830 0.3591 0.6268; 0.8654 0.3567 0.3743; 0.8845 0.3562 0.1223; 0.9321 0.0913 0.8179; 0.8156 0.0906 0.5702; 0.9335 0.0906 0.3217; 0.8164 0.0910 0.0716; 0.6176 0.8877 0.8743; 0.6340 0.8951 0.6246; 0.6161 0.8940 0.3750; 0.6331 0.8954 0.1246; 0.6871 0.6489 0.8127; 0.5643 0.6626 0.5666; 0.6837 0.6599 0.3197; 0.5680 0.6602 0.0681; 0.6204 0.3993 0.8712; 0.6404 0.3990 0.6288; 0.6155 0.3947 0.3761; 0.6335 0.3936 0.1244; 0.6821 0.1588 0.8211; 0.5656 0.1642 0.5686; 0.6835 0.1610 0.3191; 0.5652 0.1611 0.0679; 0.3668 0.8546 0.8743; 0.3835 0.8560 0.6247; 0.3656 0.8562 0.3746; 0.3848 0.8556 0.1242; 0.4340 0.5902 0.8186; 0.3153 0.5904 0.5695; 0.4334 0.5903 0.3189; 0.3169 0.5904 0.0687; 0.3676 0.3554 0.8746; 0.3864 0.3571 0.6243; 0.3656 0.3569 0.3745; 0.3832 0.3557 0.1246; 0.4351 0.0884 0.8177; 0.3157 0.0897 0.5687; 0.4342 0.0900 0.3192; 0.3175 0.0883 0.0676; 0.1178 0.8943 0.8747; 0.1329 0.8938 0.6252; 0.1153 0.8949 0.3753; 0.1352 0.8908 0.1267; 0.1806 0.6573 0.8200; 0.0640 0.6608 0.5688; 0.1826 0.6599 0.3193; 0.0646 0.6594 0.0681; 0.1141 0.3924 0.8739; 0.1350 0.3945 0.6235; 0.1151 0.3937 0.3736; 0.1336 0.3960 0.1234; 0.1854 0.1614 0.8168; 0.0654 0.1613 0.5685; 0.1848 0.1604 0.3189; 0.0685 0.1600 0.0702"}}, "notes_on_the_results": {"doubts": ["The methods disagree widely on the tetragonal phase's mean static permittivity: from 44.2 to 98.1."]}, "run_times": ["one phase's search with PET-MAD, and its r²SCAN+rVV10 relaxations in our DFT code, 6 runs (96 atoms): 124 to 659 s each on 8 vCPUs (AMD EPYC).", "r²SCAN+rVV10 relaxations and responses to fields and strains, for 3 phases, in our DFT code (96 atoms): 2,599 s on 16 vCPUs (AMD EPYC).", "the phases relaxed again in r²SCAN, in our DFT code, with steps from PET-MAD (96 atoms): 225 s on 8 vCPUs (AMD EPYC).", "r²SCAN relaxations and responses to fields and strains, for 3 phases, in our DFT code (96 atoms): 1,519 s on 16 vCPUs (AMD EPYC).", "the phases relaxed again in PBEsol, in our DFT code, with steps from PET-MAD (96 atoms): 132 s on 8 vCPUs (AMD EPYC).", "PBEsol relaxations and responses to fields and strains, for 3 phases, in our DFT code (96 atoms): 1,184 s on 16 vCPUs (AMD EPYC).", "the phases relaxed again in LDA, in our DFT code, with steps from PET-MAD (96 atoms): 128 s on 8 vCPUs (AMD EPYC).", "LDA relaxations and responses to fields and strains, for 3 phases, in our DFT code (96 atoms): 1,031 s on 16 vCPUs (AMD EPYC).", "HSE06 relaxations and responses to fields and strains, for 3 phases, in our DFT code (96 atoms): 360 s on one H200."]}